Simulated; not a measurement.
{"formula": "In4As3P", "space_group": "P-43m", "property": "point defect", "of": {"defect": "As vacancy"}, "method": {"name": "r²SCAN+rVV10 supercell at one k-point, searched from several starting structures in PBEsol, corrected for its size, and set against HSE06's band edges, with the energies of the states that are stable or nearly so from a larger supercell of 96 atoms", "program": "VASP 6.6.1, with our DFT code for the band edges and the permittivity, and pydefect 0.10.1 for the correction", "known_error": "Seven anion vacancies' levels were 0.6 eV from measured ones on average; formation energies were 0.5 eV off for Schottky and Frenkel pairs, nearly all in halides, and a like calculation of neutral oxygen vacancies was 0.8 eV off; those tests had no larger supercell."}, "notes": ["Charges from +3 to −3 were calculated, in a supercell of 48 atoms whose images lie 10.4 Å apart. There, at one mean-value k-point, away from Γ, VASP relaxed 19 defect structures with PBEsol, and then, with r²SCAN+rVV10, the best at each charge that the defect held. A relaxation stops, often at its first step in the second functional, once it is predicted to gain under 4 meV more in the first or 8 meV in the second, and that gain is counted. One that runs out of steps may have up to 50 meV left. The size correction (after Kumagai and Oba) uses a static permittivity of 13.9, from our DFT code's perturbation theory with r²SCAN. That functional gives this crystal a direct gap of only 0.37 eV, so the permittivity is a rough one, from a coarse k-mesh that avoids the points of high symmetry."], "caution": "Some of these results are doubtful; see the notes after them.", "structure": {"cell": {"a": 6.032}, "sites": [["In", "4e", 0.246, 0.246, 0.246], ["As", "3c", 0, 0.5, 0.5], ["P", "1a", 0, 0, 0]], "relaxed_in": "r²SCAN+rVV10", "starting_structure": "an ordered model of a disordered alloy, made by putting other elements into a structure from the Materials Project or the Crystallography Open Database and relaxing it with the learned potential PET-OMat"}, "values": {"host_band_gap_eV": 0.65, "stable_charges": [1, -1], "further_charges_may_be_stable": true, "transition_levels": [{"charges": "+1/-1", "above_valence_band_eV": 0.57, "below_conduction_band_eV": 0.09}], "formation_energy_with_fermi_level_at_valence_band_top_eV": {"+3": 1.67, "+2": 1.82, "+1": 1.53, "-1": 2.66, "-2": 4.23}, "formation_energy_with_fermi_level_in_mid_gap_eV": 1.85, "growth_for_these_energies": {"favours_the_defect": "most", "chemical_potentials_from_elements_at_0_K_eV": {"As": -0.72}, "in_equilibrium_with": ["elemental In", "solid InAs from the Materials Project"]}, "opposite_growth": {"chemical_potentials_from_elements_at_0_K_eV": {"As": -0.01}, "in_equilibrium_with": ["elemental P", "solid InAs from the Materials Project", "solid InP from the Materials Project"], "adds_to_formation_energy_eV": 0.71}}, "ground_state": {"method": "r²SCAN+rVV10", "program": "our DFT code", "energy_above_hull_meV_per_atom": 3, "magnetic_order": "none"}, "notes_on_the_results": {"notes": ["Aligned by the mean electrostatic potential, HSE06's valence-band top lies 0.16 eV below r²SCAN+rVV10's, and its conduction-band bottom 0.14 eV above r²SCAN+rVV10's, whose gap is 0.35 eV with the supercell's settings. Unless it is said below, a deep level stays put while those edges move, so its depth changes by that edge's shift.", "With r²SCAN+rVV10, VASP also relaxed the states that are stable or nearly so in a larger supercell, of 96 atoms whose images lie 14.8 Å apart, and corrected them likewise. That changed their energies by −0.06 eV at +3, −0.11 eV at +2, −0.11 eV at +1, −0.19 eV at 0 and −0.14 eV at −1. The results include those changes, while the structures and any other state's energy are the first cell's. Counting from the valence-band top, the first cell alone gave (+1/−1) at 0.58 eV. A still larger cell might move the formation energy by up to as much again, either way.", "The level (+1/−1) takes more than one electron at once, but there the charge 0 lies 0.08 eV higher by a hydrogen-like estimate, so near that a negative U isn't shown.", "At a charge of +1, its 4 nearest In (at first 2.63 Å away) move by up to 0.4 Å outwards and 0.5 Å inwards. At a charge of −1, its 4 nearest In (at first 2.63 Å away) move about 0.4 Å inwards.", "At a charge of +3 it or the atoms near it can rearrange, but the best such structure that was found misses being stable by 0.14 eV where it comes nearest: its 4 nearest In (at first 2.63 Å away) move about 0.5 Å outwards.", "These energies put the crystal 3 meV per atom above its competing phases of other formulas, which is within the functional's error, so it is taken as level with them, which narrows the chemical potentials' range or fixes them.", "With the Fermi level at the valence-band top, the formation energy is 5.64 eV at a charge of −3. By these runs that charge is never stable, and in a larger cell the defect may not keep it.", "The level (+1/−1) lies so near the conduction-band bottom that the charge −1 may not be stable.", "Another form of this crystal is 1 meV per atom lower, so this one may be unstable to a distortion that this supercell can't hold.", "The remaining notes are on the crystal's structure and ground state.", "In r²SCAN+rVV10, a gap as narrow as this crystal's is often half the real one, or less."]}, "run_times": {"this_property": ["Our DFT code, r²SCAN single point, 2 runs (8 atoms): 6 s (54 k-points) and 9 s (256 k-points) on 4 vCPUs (AMD EPYC).", "Our DFT code, r²SCAN single point with band energies, 4 runs (8 atoms, 5×5×5 k-mesh): from 6 s (bands at 2 k-points) to 11 s (bands at 4 k-points) on 4 vCPUs (AMD EPYC), summing to 37 s.", "Our DFT code, HSE06 single point with band energies (8 atoms, 5×5×5 k-mesh, bands at 2 k-points): 53 s on 16 vCPUs (AMD EPYC).", "Our DFT code, r²SCAN DFPT permittivity and Born charges with their ground state (8 atoms, 54 k-points): 2.2 min on 4 vCPUs (AMD EPYC).", "Our DFT code, r²SCAN DFPT Γ-point phonons with their ground state (8 atoms, 54 k-points): 11 min on 4 vCPUs (AMD EPYC).", "pydefect, finite-size charge corrections, 26 runs: 2 to 3 s each on 4 vCPUs (AMD EPYC), summing to 55 s.", "Its runs, timed or not, include those on the perfect crystal, and any on an element, but not those behind its hull of competing phases."]}}